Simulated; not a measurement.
{"formula": "AcZn2VN4", "space_group": "I-42m", "property": "relaxed structure and formation energy", "method": {"name": "r²SCAN", "program": "dft", "known_error": "On compounds other than oxides and halides in our tests, it missed measured formation enthalpies by 0.06 eV per atom and volumes by 1.6% on average."}, "notes": ["A learned potential took the relaxation's first steps, and DFT finished it. No distortion of lower symmetry was looked for, except any that an order of spins or orbitals brings, so the crystal may be unstable against one.", "The values with spin–orbit coupling rest on a further run, with no atom moved. All the others leave it out.", "The hull is built from a list of measured and predicted phases of these elements, in the same method. Most of those were relaxed by a learned potential and then loosely by DFT, which in a few left the potential's cell as it was.", "In our tests the cohesive energies of 22 transition metals missed by 0.4 eV per atom on average, and a compound carries its elements' errors in proportion.", "The formation energy is relative to hcp Zn, fcc Ac, bcc V and N₂ molecules.", "Our list of phases has no other structure of this formula, so none was compared.", "Actinium has no stable isotope, so this crystal is radioactive.", "The gap in r²SCAN is typically 20 to 30% too narrow, by our tests."], "values": {"formation_energy_eV_per_atom": -0.836, "energy_above_hull_meV_per_atom": 0, "cohesive_energy_eV_per_atom": 4.62, "band_gap_eV": 1.44, "gap_is_direct": false, "least_direct_gap_eV": 1.81, "density_g_per_cm3": 7.28, "volume_Å3_per_atom": 13.24, "magnetic_order": "none", "formation_energy_with_spin_orbit_eV_per_atom": -0.836, "band_gap_with_spin_orbit_eV": 1.44, "least_direct_gap_with_spin_orbit_eV": 1.8, "dimensions_of_bonding": 3, "is_polar": false, "nearest_neighbours_Å": {"V–N": 1.82, "Zn–N": 2.09, "Ac–N": 2.58}, "neighbours": {"Zn": "4 N at 2.09 Å, 4 Ac at 3.25 Å and 4 V at 3.25 Å", "Ac": "8 N (4 at 2.58 and 4 at 2.97 Å), 8 Zn at 3.25 Å and 2 V at 3.67 Å [distorted AcN₈ triangular dodecahedron]", "V": "4 N at 1.82 Å, 8 Zn at 3.25 Å and 2 Ac at 3.67 Å [VN₄ tetrahedron]", "N": "1 V at 1.82 Å, 2 Zn at 2.09 Å and 2 Ac at 2.58 and 2.97 Å"}, "shortest_distances_of_other_pairs_Å": {"Zn–Zn": 3.67}, "lowest_mixture_of_other_formulas": [{"formula": "Zn2VN3", "space_group": "Cmc2_1", "share_of_atoms": 0.503, "formation_energy_eV_per_atom": -0.595, "structure_is_from": "the Materials Project"}, {"formula": "Ac3VN5", "space_group": "I4/mcm", "share_of_atoms": 0.371, "formation_energy_eV_per_atom": -1.361, "structure_is_from": "Alexandria"}, {"formula": "Zn3N2", "space_group": "Ia-3", "share_of_atoms": 0.106, "formation_energy_eV_per_atom": -0.029, "structure_is_from": "the Materials Project"}, {"formula": "AcZn13", "space_group": "Fm-3c", "share_of_atoms": 0.02, "formation_energy_eV_per_atom": -0.244, "structure_is_by_analogy": true}], "energy_above_that_mixture_meV_per_atom": -25}, "structure": {"cell": {"a": 5.37, "c": 7.349}, "sites": [["Zn", "4d", 0, 0.5, 0.25], ["Ac", "2a", 0, 0, 0], ["V", "2b", 0, 0, 0.5], ["N", "8i", 0.1922, 0.1922, 0.3526]], "relaxed_in": "r²SCAN", "before_relaxation": {"source": "a calculated one from the Alexandria database", "space_group": "I-42m", "cell": {"a": 5.409, "c": 7.425}, "sites": [["Zn", "4d", 0, 0.5, 0.25], ["Ac", "2a", 0, 0, 0], ["V", "2b", 0, 0, 0.5], ["N", "8i", 0.1935, 0.1935, 0.3539]]}}, "notes_on_the_results": {"notes": ["Through its 4 N, Zn shares edges with 4 Ac, and corners with 4 Zn (Zn–N–Zn 131°) and 4 V. Through its 8 N, Ac shares edges with 8 Zn and 2 V, and corners with 8 Ac and 4 V. Through its 4 N, V shares edges with 2 Ac, and corners with 8 Zn and 4 Ac.", "No moments survive from a start with parallel spins.", "The band gap is indirect, from the zone-boundary point k = (0.5, 0.5, 0) to the zone-boundary point k = (0, 0, 1). The least direct gap lies at a point near k = (0.08, 0.07, 1). Here k is in the reciprocal axes of the conventional cell."]}, "run_times": {"relaxation_and_ground_state": ["The learned potential PET-OMat, first guess at the structure, which DFT may not use (8 atoms): 10 s on 4 vCPUs (Intel Xeon).", "r²SCAN single point, 3 runs (8 atoms): from 7 s (75 k-points) to 21 s (5×5×5 k-mesh, spin-polarised) on 4 vCPUs (Intel Xeon), summing to 39 s.", "r²SCAN relaxation (8 atoms, 5×5×5 k-mesh, 6 steps): 53 s on 4 vCPUs (Intel Xeon).", "r²SCAN single point with band energies, 4 runs (8 atoms, 5×5×5 k-mesh): from 7 s (bands at 22 k-points) to 12 s (bands at 61 k-points) on 4 vCPUs (Intel Xeon), summing to 33 s.", "r²SCAN+SOC single point with band energies (8 atoms, 75 k-points, bands at 11 k-points): 46 s on 4 vCPUs (Intel Xeon).", "Together these used 12 vCPU-minutes."]}}